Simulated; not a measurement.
{"formula": "K2CdSbH", "space_group": "P2_1/m", "property": "effective masses", "method": {"name": "r²SCAN+rVV10 without spin–orbit coupling or phonons, as the bare bands' conductivity masses, averaged over each edge's carriers at 300 K", "program": "The DFT code and BoltzTraP2 26.3.1", "known_error": "In our tests against HSE06 with spin–orbit coupling, r²SCAN's mean masses were 8% off for the electrons of 12 semiconductors and 13% off for the holes of nine, which were mostly too light."}, "notes": ["A carrier's mass is the harmonic mean over directions.", "The distance to the next band is the least at one k-point, among the states within 0.1 eV of the edge.", "Spin–orbit coupling on its heavy atoms can change the masses markedly.", "Values are capped at 50 mₑ. A heavier mass is only rough, and the interpolation's noise can make it far too light.", "Coordinates of k are in the reciprocal axes of the conventional cell.", "The remaining notes are on the crystal's structure and ground state.", "The gap in r²SCAN+rVV10 is typically 20 to 30% too narrow, by our tests."], "structure": {"cell": {"a": 7.424, "b": 4.794, "c": 8.306, "beta": 107.92}, "sites": [["K", "2e", 0.1242, 0.25, 0.3682], ["K", "2e", 0.2511, 0.25, 0.9509], ["Cd", "2e", 0.5795, 0.25, 0.6773], ["Sb", "2e", 0.6364, 0.25, 0.3273], ["H", "2e", 0.8307, 0.25, 0.8356]], "relaxed_in": "r²SCAN+rVV10", "starting_structure": "a calculated one from the Alexandria database"}, "values": {"electron_mass_mₑ": 0.28, "electron_masses_by_direction_mₑ": {"along b": 0.12, "at 20° from [101]": 0.51, "at 13° from [10−1]": 3.2}, "electron_density_of_states_mass_mₑ": 0.6, "effective_density_of_conduction_states_at_300_K_per_cm3": 1.2e+19, "conduction_bottom_at": "zone-boundary point k = (0.5, 0, 0)", "distance_to_the_next_conduction_band_eV": 0.95, "hole_mass_mₑ": 0.49, "hole_masses_by_direction_mₑ": {"along b": 0.16, "at 7° from a": 29, "at 7° from the normal to the ab plane": "over 50"}, "hole_density_of_states_mass_mₑ": 3.1, "effective_density_of_valence_states_at_300_K_per_cm3": 1.4e+20, "valence_top_at": "zone-boundary point k = (0, 0, 0.5)", "distance_to_the_next_valence_band_eV": 0.09}, "ground_state": {"method": "r²SCAN+rVV10", "program": "dft", "energy_above_hull_meV_per_atom": 2, "magnetic_order": "none"}, "notes_on_the_results": {"notes": ["Holes, whose edge lies at the zone-boundary point k = (0, 0, 0.5): 0.16 mₑ along b, 28.6 at 7° from a and 76 at 7° from the normal to the ab plane, with a harmonic mean of 0.49. Their density-of-states mass, with all bands and valleys, is 3.10 mₑ. At the edge's own wavevector, the next band lies 0.25 eV lower. Among the states within 0.1 eV of the edge, that vertical distance falls to about 0.09 eV."]}, "run_times": {"this_property": ["r²SCAN+rVV10 single point with band energies, 6 runs (10 atoms, 36 k-points): from 6 s (bands at 256 k-points) to 12 s (bands at 244 k-points) on 16 vCPUs, summing to 59 s.", "r²SCAN+rVV10 single point with band energies (10 atoms, 36 k-points, bands at 1 k-point): 9 s on 4 vCPUs (Intel Xeon).", "BoltzTraP2, band interpolation and Boltzmann transport (10 atoms, 4 bands, 800 irreducible k-points): 24 s on 4 vCPUs (Intel Xeon).", "Together these used 18 vCPU-minutes."]}}